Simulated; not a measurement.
{"formula": "TlAc(SeO4)2", "space_group": "C2/m", "property": "orbital make-up of the electronic states", "method": {"name": "r²SCAN, with Löwdin's projections of the states", "program": "our DFT code", "known_error": "In our tests on 61 crystals, our DFT code and VASP agreed within 0.05 eV on a centre and 1 point on a share nine times in ten, but another choice of orbitals often changes a share by 10 to 60% of itself, and typically moves a centre by 0.1 eV, or by 0.3 for an early metal's d and 0.7 for a metal's p."}, "notes": ["Our DFT code projects the states on free atoms' orbitals, made orthogonal by Löwdin's method, and our own script averages over energy, so counts and shares are approximate.", "A shell's centre is the mean energy of the middle 80% of its filled states, over all its element's atoms, and its marks are the means around their 10% and 90% points. Its count includes its share of the bonds, so a formally empty shell has one too.", "What a shell has below the lowest energy that is counted, as in the 2s bands of N, O and F, is left out, so its count can be short.", "Energies are from the valence-band top, and states are counted down to −12 eV, or −17 for Tl 6s. A shell may have gaps between its marks, so its centre is a mean and needn't be a level. Weight in a distant band can pull a mark far out, and the centre too.", "The shares of the highest filled and the lowest empty state are means over any states that are degenerate with them. Those within 0.3 eV can differ, since a flatter band nearby can outweigh that state.", "The d shell of Ac is wide enough to take in part of the neighbours' states, so its weight in the filled states can be too high.", "The f shell of Ac is empty in the free atom, so its count is mixed in from other states, and its weight in the filled states depends much on the projection.", "These states are calculated without spin–orbit coupling, which would split Se 4p and Tl 6p.", "The remaining notes are on the crystal's structure and ground state.", "The gap in r²SCAN is typically 20 to 30% too narrow, by our tests."], "caution": "Some of these results are doubtful; see the notes after them.", "values": {"filled_shells": {"Tl 6s": {"electrons_per_atom": 1.9, "centre_eV": -1.5, "lower_mark_eV": -3.6, "upper_mark_eV": -0.1}, "Tl 6p": {"electrons_per_atom": 0.4, "centre_eV": -2.51, "lower_mark_eV": -6.0, "upper_mark_eV": -1.1}, "Ac 6d": {"electrons_per_atom": 0.9, "centre_eV": -3.27, "lower_mark_eV": -6.9, "upper_mark_eV": -1.1}, "Ac 5f": {"electrons_per_atom": 0.4, "centre_eV": -2.49, "lower_mark_eV": -5.9, "upper_mark_eV": -0.6}, "Se 4p": {"electrons_per_atom": 1.4, "centre_eV": -5.23, "lower_mark_eV": -5.7, "upper_mark_eV": -4.0}, "O 2p": {"electrons_per_atom": 4.8, "centre_eV": -2.12, "lower_mark_eV": -5.5, "upper_mark_eV": -0.5}}, "shares_within_0.3_eV_of_the_valence_band_top_percent": {"O 2p": 54, "Tl 6s": 42, "Ac 6d": 1, "Se 4p": 1, "the rest": 3}, "shares_within_0.3_eV_of_the_conduction_band_bottom_percent": {"O 2p": 27, "Tl 6p": 14, "Ac 6d": 3, "Tl 6s": 1, "the rest": 55}, "shares_of_the_highest_filled_state_percent": {"O 2p": 54, "Tl 6s": 43, "Ac 5f": 1, "the rest": 2}, "shares_of_the_lowest_empty_state_percent": {"O 2p": 24, "Tl 6p": 18, "Ac 6d": 2, "the rest": 55}}, "structure": {"cell": {"a": 8.369, "b": 5.805, "c": 9.059, "beta": 93.14}, "sites": [["Tl", "2a", 0, 0, 0], ["Ac", "2c", 0, 0, 0.5], ["Se", "4i", 0.4088, 0, 0.7333], ["O", "4i", 0.296, 0, 0.5748], ["O", "4i", 0.314, 0, 0.8837], ["O", "8j", -0.0206, 0.2664, 0.2775]], "relaxed_in": "r²SCAN", "starting_structure": "a calculated one from the Alexandria database"}, "ground_state": {"method": "r²SCAN", "program": "our DFT code", "energy_above_hull_meV_per_atom": 35, "magnetic_order": "none"}, "notes_on_the_results": {"notes": ["The rest of the states lies in shells that aren't named, such as most elements' outer s, or in no orbital, as between the atoms. At the conduction-band bottom it is so large that the named shells are a poor description. Most metals' empty p shells aren't projected on, so their neighbours' counts and shares take in part of that weight.", "The remaining notes are on the crystal's structure and ground state.", "The crystal's relaxation moved far from the starting structure."]}, "run_times": {"this_property": ["Our DFT code, r²SCAN single point with density of states (12 atoms, 108 k-points, 864-point k-mesh for the density of states): 40 s on 16 vCPUs (Intel Xeon)."]}}